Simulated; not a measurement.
{"formula": "LaHo3S6", "space_group": "P2_1/m", "property": "orbital make-up of the electronic states", "method": {"name": "r²SCAN, with Löwdin's projections of the states", "program": "our DFT code", "known_error": "In our tests on 61 crystals, our DFT code and VASP agreed within 0.05 eV on a centre and 1 point on a share nine times in ten, but another choice of orbitals often changes a share by 10 to 60% of itself, and typically moves a centre by 0.1 eV, or by 0.3 for an early metal's d and 0.7 for a metal's p."}, "notes": ["Our DFT code projects the states on free atoms' orbitals, made orthogonal by Löwdin's method, and our own script averages over energy, so counts and shares are approximate.", "A shell's centre is the mean energy of the middle 80% of its filled states, over all its element's atoms, and its marks are the means around their 10% and 90% points. Its count includes its share of the bonds, so a formally empty shell has one too.", "The shares of the highest filled and the lowest empty state are means over any states that are degenerate with them. Those within 0.3 eV can differ, since a flatter band nearby can outweigh that state.", "The rest of the states lies in shells that aren't named, such as most elements' outer s, or in no orbital, as between the atoms. Most metals' empty p shells aren't projected on, so their neighbours' counts and shares take in part of that weight.", "The d shells of La and Ho are wide enough to take in part of the neighbours' states, so their weight in the filled states can be too high.", "The f shell of La is empty in the free atom, so its count is mixed in from other states, and its weight in the filled states depends much on the projection.", "r²SCAN puts the empty f levels of La too low, so their share of the lowest empty states can be too high.", "The remaining notes are on the crystal's structure and ground state.", "Ho is calculated as trivalent, with its 4f electrons held in the core, so their moment and levels are left out. Its PAW file is pslibrary's, regenerated with an added f projector that was set by agreement with VASP.", "The gap in r²SCAN is typically 20 to 30% too narrow, by our tests."], "values": {"filled_shells": {"La 5d": {"electrons_per_atom": 1.7, "centre_eV": null, "lower_mark_eV": null, "upper_mark_eV": -1.2}, "La 4f": {"electrons_per_atom": 0.2, "centre_eV": -1.68, "lower_mark_eV": -4.6, "upper_mark_eV": -0.7}, "Ho 5d": {"electrons_per_atom": 1.8, "centre_eV": null, "lower_mark_eV": null, "upper_mark_eV": -1.3}, "S 3p": {"electrons_per_atom": 4.7, "centre_eV": -2.17, "lower_mark_eV": -3.6, "upper_mark_eV": -0.9}}, "shares_within_0.3_eV_of_the_valence_band_top_percent": {"S 3p": 92, "Ho 5d": 3, "La 4f": 1, "La 5d": 1, "the rest": 3}, "shares_within_0.3_eV_of_the_conduction_band_bottom_percent": {"Ho 5d": 40, "La 5d": 40, "S 3p": 11, "La 4f": 3, "the rest": 6}, "shares_of_the_highest_filled_state_percent": {"S 3p": 96, "Ho 5d": 1, "the rest": 3}, "shares_of_the_lowest_empty_state_percent": {"Ho 5d": 41, "La 5d": 39, "S 3p": 11, "La 4f": 2, "the rest": 6}}, "structure": {"cell": {"a": 11.066, "b": 3.997, "c": 11.337, "beta": 108.82}, "sites": [["La", "2e", 0.0512, 0.25, 0.1955], ["Ho", "2e", 0.1613, 0.25, 0.588], ["Ho", "2e", 0.4451, 0.25, 0.3334], ["Ho", "2e", 0.6788, 0.25, 0.0012], ["S", "2e", 0.1211, 0.25, 0.9632], ["S", "2e", 0.393, 0.25, 0.5563], ["S", "2e", 0.478, 0.25, 0.111], ["S", "2e", 0.7298, 0.25, 0.7702], ["S", "2e", 0.8017, 0.25, 0.2513], ["S", "2e", 0.9178, 0.25, 0.5916]], "relaxed_in": "r²SCAN", "starting_structure": "a calculated one from the Materials Project"}, "ground_state": {"method": "r²SCAN", "program": "our DFT code", "energy_above_hull_meV_per_atom": 0, "magnetic_order_without_4f_moments": "none"}, "notes_on_the_results": {"notes": ["Part of La 5d lies far down, among the s bands, which pull its lower mark down to −11.8 eV, and can pull its centre too, which comes out at −3.50 eV, so neither is given as a value.", "Part of Ho 5d lies far down, among the s bands, which pull its lower mark down to −11.8 eV, and can pull its centre too, which comes out at −3.65 eV, so neither is given as a value.", "Energies are from the valence-band top, and states are counted down to −12 eV, or −17 for La 5d, Ho 5d and S 3p. A shell may have gaps between its marks, so its centre is a mean and needn't be a level. Weight in a distant band can pull a mark far out, and the centre too."]}, "run_times": {"this_property": ["Our DFT code, r²SCAN single point with density of states (20 atoms, 63 k-points, 504-point k-mesh for the density of states): 61 s on 16 vCPUs (AMD EPYC)."]}}